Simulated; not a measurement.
{"formula": "TaCoP", "space_group": "Pnma", "property": "plasma frequency and Fermi velocity", "method": {"name": "r²SCAN", "program": "The DFT code and BoltzTraP2 26.3.1", "known_error": "In our tests on 28 metals, its plasma frequencies missed the measured ones by 13% in the median and were mostly too high, most of all in the magnets Fe and FeSn, at 1.7 and 2.6 times the measured."}, "notes": ["BoltzTraP2 interpolated the bands from 594 irreducible k-points. The sums over the Fermi surface are at 300 K, without spin–orbit coupling. The plasma frequency is Drude's, unscreened. All electrons are taken to have one mean free path λ, which isn't calculated. Correlations that make electrons heavier are left out.", "These are the figures of the magnetic order that is given, and can change much with that order.", "The remaining notes are on the crystal's structure and ground state.", "r²SCAN can give a metal moments that are too large, or that the real one lacks, and can choose the wrong order."], "values": {"plasma_frequency_eV": 2.67, "rms_fermi_velocity_1e5_m_per_s": 2.9, "resistivity_times_mean_free_path_1e-16_ohm_m2": 21.9, "lowest_plasma_frequency_eV": 2.63, "highest_plasma_frequency_eV": 2.74, "resistivity_times_mean_free_path_along_best_axis_1e-16_ohm_m2": 19.2, "resistivity_times_mean_free_path_along_worst_axis_1e-16_ohm_m2": 25.0, "spin_polarisation_of_current_percent": 43}, "structure": {"cell": {"a": 6.073, "b": 3.566, "c": 6.94}, "sites": [["Ta", "4c", 0.0223, 0.25, 0.1716], ["Co", "4c", 0.1439, 0.25, 0.5656], ["P", "4c", 0.2795, 0.25, 0.8796]], "relaxed_in": "r²SCAN", "starting_structure": "a calculated one from the Materials Project"}, "ground_state": {"method": "r²SCAN", "program": "dft", "energy_above_hull_meV_per_atom": 0, "magnetic_order": "ferromagnetic"}, "notes_on_the_results": {"notes": ["The plasma frequency is 2.74 eV along b, 2.64 along a and 2.63 along c, with a root mean square of 2.67.", "The resistivity times λ is 19.2 × 10⁻¹⁶ Ω m² along b, 22.2 along a and 25.0 along c, with a harmonic mean of 21.9.", "The mean plasma frequency is 2.26 eV for the majority spin and 1.42 eV for the minority spin, which add in squares. In these sums the two spins have 0.24 and 0.17 states per eV and atom, with root-mean-square velocities of 3.22 and 2.39 × 10⁵ m/s. With one relaxation time, the current's spin polarisation is 43%, in favour of the majority spin."]}, "run_times": {"this_property": ["r²SCAN single point with band energies, 5 runs (12 atoms, 588 k-points, spin-polarised): from 34 s (bands at 99 k-points) to 94 s (bands at 594 k-points) on 16 vCPUs, summing to 5.5 min.", "BoltzTraP2, band interpolation and Boltzmann transport, 3 runs (12 atoms, 11 bands): from 3 s (99 irreducible k-points) to 4 s (594 irreducible k-points) on 4 vCPUs, summing to 11 s.", "Together these used 88 vCPU-minutes."]}}